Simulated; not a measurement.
{"formula": "LiFe2Cl6", "space_group": "C2", "property": "orbital make-up of the electronic states", "method": {"name": "r²SCAN+U+rVV10 (U = 2.5 eV on Fe), with Löwdin's projections of the states", "program": "our DFT code", "known_error": "In our tests on eleven compounds of Cr to Ni, VASP's U, which acts on other orbitals than our DFT code's, gave the d states 1 to 9 points more of the valence edge, in one made the lowest empty state another band's, and moved the d states' centre up by up to 0.4 eV and the anion's p down by up to 0.6 in the five where those were compared, while another choice of orbitals often changes a share by 10 to 60% of itself."}, "notes": ["Our DFT code projects the states on free atoms' orbitals, made orthogonal by Löwdin's method, and our own script averages over energy, so counts and shares are approximate.", "A shell's centre is the mean energy of the middle 80% of its filled states, over all its element's atoms, and its marks are the means around their 10% and 90% points. Its count includes its share of the bonds, so a formally empty shell has one too.", "Energies are from the valence-band top, and states are counted down to −12 eV, or −17 for Cl 3p. A shell may have gaps between its marks, so its centre is a mean and needn't be a level. Weight in a distant band can pull a mark far out, and the centre too.", "The U lowers the filled states of the shell that it acts on and raises the empty ones, so these figures depend on its size.", "The shares of the highest filled and the lowest empty state are means over any states that are degenerate with them. Those within 0.3 eV can differ, since a flatter band nearby can outweigh that state.", "The rest of the states lies in shells that aren't named, such as most elements' outer s, or in no orbital, as between the atoms. Most metals' empty p shells aren't projected on, so their neighbours' counts and shares take in part of that weight.", "The remaining notes are on the crystal's structure and ground state.", "In our tests on five chlorides and bromides, the gap in r²SCAN with a U was up to 1.5 eV too narrow.", "r²SCAN+U+rVV10 can choose the wrong magnetic order, or give one to a crystal that really has none.", "With a U, an order of the d orbitals can distort a crystal far more than it really does."], "caution": "The crystal's structure or ground state is in some doubt; see the notes after the results.", "values": {"filled_shells": {"Fe 3d": {"electrons_per_atom": 6.0, "centre_eV": -4.83, "lower_mark_eV": -7.2, "upper_mark_eV": -1.1}, "Cl 3p": {"electrons_per_atom": 5.6, "centre_eV": -2.58, "lower_mark_eV": -4.5, "upper_mark_eV": -1.2}}, "shares_within_0.3_eV_of_the_valence_band_top_percent": {"Fe 3d": 80, "Cl 3p": 19, "the rest": 1}, "shares_within_0.3_eV_of_the_conduction_band_bottom_percent": {"Fe 3d": 79, "Cl 3p": 19, "the rest": 3}, "shares_of_the_highest_filled_state_percent": {"Fe 3d": 78, "Cl 3p": 21, "the rest": 1}, "shares_of_the_lowest_empty_state_percent": {"Fe 3d": 86, "Cl 3p": 11, "the rest": 3}}, "structure": {"cell": {"a": 12.239, "b": 11.048, "c": 6.395, "beta": 100.33}, "sites": [["Li", "2a", 0, 0, 0], ["Li", "2b", 0, 0.2004, 0.5], ["Fe", "4c", 0.1934, 0.5137, 0.5541], ["Fe", "4c", 0.2063, 0.7016, 0.0466], ["Cl", "4c", 0.1076, 0.1795, 0.8616], ["Cl", "4c", 0.1183, 0.8541, 0.8618], ["Cl", "4c", 0.1238, 0.0177, 0.3776], ["Cl", "4c", 0.1286, 0.353, 0.3743], ["Cl", "4c", 0.1286, 0.6773, 0.3662], ["Cl", "4c", 0.1311, 0.5202, 0.8625]], "relaxed_in": "r²SCAN+U+rVV10 (U = 2.5 eV on Fe)", "starting_structure": "a calculated one from the Alexandria database"}, "ground_state": {"method": "r²SCAN+U+rVV10", "program": "our DFT code", "energy_above_hull_meV_per_atom": 74, "magnetic_order": "antiferromagnetic", "kind_of_order_is_decided_in_this_method": false}, "notes_on_the_results": {"notes": ["The remaining notes are on the crystal's structure and ground state.", "The crystal's relaxation moved far from the starting structure.", "The crystal's relaxation began in space group C2/c with 18 atoms in the primitive cell, and didn't keep that symmetry.", "The magnetic order is undecided, since the lowest states are too close to rank with confidence.", "The gap depends on the order: in r²SCAN+U+rVV10 and on the same k-points, another state, with a net moment of 1.0 μB per formula unit, has a gap that is 0.05 eV narrower.", "The electrons with a U may settle in several states, and this is the lowest that a search found in this cell."]}, "run_times": {"this_property": ["Our DFT code, r²SCAN+U+rVV10 single point with density of states (18 atoms, 36 k-points, 441-point k-mesh for the density of states, spin-polarised): 7.2 min on 16 vCPUs (Intel Xeon)."]}}